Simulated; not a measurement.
{"formula": "WB", "space_group": "I4_1/amd", "property": "relaxed structure and ground state", "method": {"name": "BEEF-vdW", "program": "VASP 6.6.1", "in_general": "The crystal is relaxed with density functional theory in VASP, a plane-wave PAW code, using BEEF-vdW, a nonlocal van der Waals functional that was trained on molecules, solids and surfaces, with spin. DFT starts from a learned potential's guess (PET-MAD or PET-OMat) where that lies near the starting structure, and from the starting structure too where the guess goes far. A few collinear magnetic orders are tried wherever a moment survives, and the relaxation keeps the starting symmetry unless such an order lowers it. All this is at 0 K, for perfectly ordered crystals, without zero-point energy, spin–orbit coupling or a Hubbard U. VASP gives the energies, forces and stresses, and our own optimiser moves the atoms and the cell, with the stress corrected for the finite cutoff."}, "values": {"volume_Å3_per_atom": 10.49, "density_g_per_cm3": 15.41, "formation_energy_eV_per_atom": -0.372, "band_gap_eV": 0.0, "magnetic_order": "none"}, "structure": {"origin_choice": 2, "cell": {"a": 3.144, "c": 16.976}, "sites": [["W", "8e", 0, 0.25, 0.072], ["B", "8e", 0, 0.25, 0.2187]], "relaxed_in": "BEEF-vdW", "starting_structure": "a measured one from the Crystallography Open Database", "before_relaxation": {"space_group": "I4_1/amd", "origin_choice": 2, "cell": {"a": 3.115, "c": 16.93}, "sites": [["W", "8e", 0, 0.25, 0.072], ["B", "8e", 0, 0.25, 0.227]]}}, "measured": ["Measured at an unlisted temperature: a = 3.115 Å and c = 16.930 Å (Wyckoff, Crystal Structures, volume 1, 1963; COD 9008954). The relaxed volume is 2.1% larger. In the measured cell, the relaxed fractional coordinates put every atom within 0.15 Å of its measured place. One B atom's 2 nearest B in the measured crystal lie at a mean of 1.74 Å, and in the relaxed one the same atoms lie at a mean of 1.90 Å. Either the calculation or the measurement may be at fault, since published coordinates are often much less sure than the cell."], "notes_on_the_results": {"notes": ["Relaxed WB: space group I4_1/amd, 8 atoms in the primitive cell, 10.49 Å³ per atom, 15.41 g/cm³", "Neighbours: W has 7 B (4 at 2.33, 2 at 2.35 and 1 at 2.49 Å) and 10 W (4 at 2.86, 2 at 2.91 and 4 at 3.14 Å). B has 2 B at 1.90 Å (112° apart) and 7 W (4 at 2.33, 2 at 2.35 and 1 at 2.49 Å).", "Formation energy: −0.372 eV per atom, from bcc W (space group Im-3m) and α-rhombohedral B (space group R-3m).", "Magnetism: no moments. No lower state came from starting with parallel spins.", "Band gap (BEEF-vdW): none, so it is a metal. The density of states at the Fermi level, averaged over about 0.1 eV, is 0.31 per eV per atom."]}, "run_times": {"this_calculation": ["VASP, BEEF-vdW single point, 4 runs (8 atoms): from 24 s (64 k-points, spin-polarised, light settings) to 53 s (675 k-points) on 16 vCPUs (Intel Xeon), summing to 2.4 min.", "The learned potential PET-OMat, finite-difference Hessian to precondition DFT's relaxation, 2 runs (8 atoms): 8 to 11 s each on 4 vCPUs (AMD EPYC).", "VASP, BEEF-vdW relaxation, 2 runs (8 atoms): 73 s (256 k-points, 4 steps) and 1.8 min (675 k-points, 3 steps) on 16 vCPUs (Intel Xeon).", "VASP, BEEF-vdW single point with band energies (8 atoms, 675 k-points, bands at 157 k-points): 67 s on 16 vCPUs (Intel Xeon).", "Together these used 1.8 vCPU-hours."]}}